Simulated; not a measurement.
{"formula": "YVO4", "space_group": "I4_1/amd", "property": "pair of antisites", "of": {"defect": "V and Y on each other's sites", "ends_as": "another defect, in which an exchanged atom lies far from the site that it was given", "charge": 0}, "method": {"name": "r²SCAN supercell, relaxed in a fixed cell", "program": "dft", "known_error": "It wasn't checked against measurement; in seven tests a larger cell changed it by up to 0.34 eV, and may change it by more where the two atoms aren't neighbours or leave their sites."}, "notes": ["Two nearby atoms of unlike elements, from among V and Y, were exchanged in a supercell of 72 atoms that repeats every 10.1 Å, and all atoms were relaxed in the fixed cell.", "Only the neutral defect was calculated, though in a crystal with a gap a charged one may cost less.", "The remaining notes are on the crystal's structure and ground state.", "In our tests on thirteen oxides of pentavalent V, the gap in r²SCAN was from 13% narrower than the measured one to 30% wider, and more often wider."], "caution": "Some of these results are doubtful; see the notes after them.", "structure": {"origin_choice": 2, "cell": {"a": 7.129, "c": 6.284}, "sites": [["Y", "4a", 0, 0.75, 0.125], ["V", "4b", 0, 0.25, 0.375], ["O", "16h", 0, 0.066, 0.2014]], "relaxed_in": "r²SCAN", "starting_structure": "a measured one from the Crystallography Open Database"}, "values": {"energy_to_exchange_two_nearby_atoms_eV": 6.7}, "ground_state": {"method": "r²SCAN", "program": "dft", "energy_above_hull_meV_per_atom": 0, "magnetic_order": "none"}, "notes_on_the_results": {"notes": ["The pair is V–Y (3.14 Å), whose exchange takes 6.70 eV.", "The exchanged Y ends 1.0 Å from the site that it was given, so the energy is that of what the swap turns into, and not of a plain pair of antisites. The distances that shorten by 0.4 Å or more, to under 3.6 Å, are 2 O–V from 2.43 to 1.67 Å, 1 V–Y from 3.90 to 2.96 Å, 1 Y–Y from 3.90 to 3.47 Å, 1 V–Y from 3.90 to 3.34 Å, 1 O–Y from 3.49 to 2.57 Å, 1 O–Y from 3.83 to 2.66 Å and 8 more, which may include new bonds. Besides, 1 V, 1 Y and 1 O move by 0.8 to 1.0 Å.", "The crystal's gap in r²SCAN is 3.34 eV, and the swap leaves 6.0 electrons in it, about 0.5 eV above the valence band, and 2.0 empty states in it, about 2.5 eV above the valence band, and 4.0 empty states in it, about 2.9 eV above the valence band. Further filled levels lie up to about 0.3 eV above the valence band.", "A learned potential (PET-OMat) gave DFT its first guess. It also pushed the atoms around this pair to look for other minima, and the lowest that it reached in that way led DFT to the form that counts. Also relaxed: the same pair from its first guess, 0.24 eV higher.", "The remaining notes are on the crystal's structure and ground state.", "Only estimates put some other structures of this formula higher, so one may still be lower. They rest on stored DFT results in the DFT code's r²SCAN and the DFT code's r²SCAN+rVV10, shifted by a fit to the scale of the DFT code's r²SCAN. Only the shift depends on structures that a learned potential relaxed."]}, "run_times": {"this_property": ["The learned potential PET-OMat, relaxations of a supercell with an antisite pair (72 atoms, 1 defect position): 3.6 min on 16 vCPUs (AMD EPYC).", "r²SCAN relaxation in a fixed cell, 3 runs (72 atoms, 9 k-points): from 1.7 min (4 steps) to 6.4 min (17 steps) on 16 vCPUs (AMD EPYC), summing to 13 min.", "r²SCAN single point, 5 runs (72 atoms): from 43 s (24 k-points) to 3.1 min (9 k-points, spin-polarised) on 16 vCPUs, summing to 8.4 min.", "r²SCAN single point, 2 runs (12 atoms): 7 s (144 k-points) and 7 s (54 k-points) on 4 vCPUs (AMD EPYC).", "Together these used 6.6 vCPU-hours.", "Its runs, timed or not, include those on the perfect crystal."]}}